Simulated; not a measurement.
{"conductor": "Al (fcc)", "boundary": "Σ3 (44-5)/(-2-27)[1-10] asymmetric tilt boundary", "disorientation_deg": 60.0, "series": ["The resistance of grain boundaries in Al (fcc): the misorientation of the (111) twin, on other planes through [1-10]", "The resistance of the Σ3 (44-5)/(-2-27)[1-10] asymmetric tilt boundary in cubic conductors"], "method": "Landauer transmission at zero bias between two semi-infinite perfect crystals, from plane-wave PAW DFT in our DFT code, in r²SCAN, PBEsol and LAK (the meta-GGA of Lebeda, Aschebrock and Kümmel), all on one structure. The junction's potential comes from a slab of 203 atoms, with about 15 Å or more of each crystal, k-points that span 38 Å or more, a Gaussian smearing of 0.1 eV and no search for lower electronic states. Each crystal's potential comes from a bulk run of its own. The plane waves fade out smoothly around 300 eV in r²SCAN, 300 eV in PBEsol and 570 eV in LAK. The conductance per area, G, is averaged over the electrons' energies at 300 K, with the atoms at rest, and is summed over 302 inequivalent k-points in r²SCAN, which the program refined. With G₁ and G₂ the perfect crystals' ballistic conductances, the specific resistance is 1/G − (1/G₁ + 1/G₂)/2, a formula that takes the arriving electrons' directions to be randomised. 1 fΩ m² is 10⁻¹⁵ Ω m². In r²SCAN, PBEsol and LAK we left out the program's second self-consistent run, at 300 K and on refined k-points.", "structure_found_by": "The clean boundary is flat, ordered and at 0 K. 2,412 trials on interatomic potentials, ranked by the learned potential PET-MAD, proposed its forms. r²SCAN relaxed the best in a periodic bicrystal, whose boundaries are about 18 Å apart, and this is the lowest that ended soundly, or the simplest that ties with it. It was then set between two perfect crystals at r²SCAN's lattice, which were held at the offset of that bicrystal's grains, and r²SCAN relaxed the 24 Å between them again, in a slab with about 7 Å or more of each.", "tests": "On 15 ordered grain boundaries in 11 conductors, 25 Å of each crystal in the slab changed the resistance by at most 0.5%. Relaxing a region about 10 Å thicker around each of those boundaries changed its resistance by at most 2%. As a second code, SIESTA with TBtrans repeated 200 of our smaller ordered boundaries in PBEsol, on the same structures and by the same formula. Of those, 95 had a guest, and 183 were drawn at random. It gave no result on 2 more. Our DFT code's whole resistance differed from SIESTA's by a median 1.3%, and by at most 20%.", "lab_check": "This method missed its lab check. As a share of what measured polycrystals show for each boundary crossed, which is itself uncertain by up to twofold, the median resistance of clean coincidence boundaries was about 90% in Al, 20% in Cu and 20% in Ni. Against less certain measurements it was about 50% in Au and 80% in Mo. Aluminium's coherent twin resisted 9 times as much as in its one measurement, in each of two programs. Earlier studies by this method missed too, as real boundaries in bulk metals resisted more than the calculated ones.", "results": {"r²SCAN": {"specific_resistance_fOhm_m2": 0.254, "conductance_per_fOhm_m2": 1.043, "perfect_crystal's_ballistic_conductance_per_fOhm_m2": {"lower grain": 1.4, "upper grain": 1.44}, "percent_of_channels_reflected": {"lower grain": 25.2, "upper grain": 27.7}, "percent_that_must_reflect_for_want_of_a_channel_at_the_same_wavevector_of_this_cell": {"lower grain": 4.0, "upper grain": 7.0}, "program's_estimate_of_the_k_sum's_error_in_the_conductance_percent": 0.6}, "PBEsol": {"specific_resistance_fOhm_m2": 0.231, "conductance_per_fOhm_m2": 1.112, "perfect_crystal's_ballistic_conductance_per_fOhm_m2": {"lower grain": 1.47, "upper grain": 1.52}, "percent_of_channels_reflected": {"lower grain": 24.4, "upper grain": 27.0}, "percent_that_must_reflect_for_want_of_a_channel_at_the_same_wavevector_of_this_cell": {"lower grain": 3.0, "upper grain": 6.0}, "program's_estimate_of_the_k_sum's_error_in_the_conductance_percent": 0.5}, "LAK": {"specific_resistance_fOhm_m2": 0.259, "conductance_per_fOhm_m2": 1.023, "perfect_crystal's_ballistic_conductance_per_fOhm_m2": {"lower grain": 1.37, "upper grain": 1.42}, "percent_of_channels_reflected": {"lower grain": 25.2, "upper grain": 27.8}, "percent_that_must_reflect_for_want_of_a_channel_at_the_same_wavevector_of_this_cell": {"lower grain": 4.0, "upper grain": 7.0}, "program's_estimate_of_the_k_sum's_error_in_the_conductance_percent": 0.6}}, "range_across_methods_as_percent_of_their_mean": 11.4, "resistivity_that_one_such_boundary_across_a_line_every_10_nm_would_add_uOhm_cm": {"r²SCAN": 2.54, "PBEsol": 2.31, "LAK": 2.59}, "copper_calculated_likewise": {"boundary": "Σ3 (44-5)/(-2-27)[1-10] asymmetric tilt boundary", "specific_resistance_fOhm_m2": {"r²SCAN": 0.12, "PBEsol": 0.121, "LAK": 0.123}, "this_boundary's_over_that": {"r²SCAN": 2.1, "PBEsol": 1.9, "LAK": 2.1}}, "the_boundary": {"about": "In r²SCAN, for the clean boundary in the periodic bicrystal. A bond joins atoms within 3.41 Å. An atom is disturbed if its neighbours lie, as a root mean square, over a tenth of the shortest bond from their places in either grain.", "lattice_constants_A": [3.995, 3.995, 3.995], "energy_J_m2": 0.516, "excess_volume_A3_per_A2": 0.31, "repeat's_area_A2": 60.2, "the_boundary's_plane_is": "no mirror or glide plane", "disturbed_atoms_per_nm2": 33.2, "net_bonds_missing_per_nm2": 6.6, "shortest_distances_A": {"bicrystal": {"Al–Al": 2.69}, "bulk": {"Al–Al": 2.82}}}, "its_electrons": {"method": "r²SCAN", "percent_reflected_at_0.15_eV_below_the_Fermi_level_at_it_and_0.15_eV_above": [24, 27, 27]}, "structure": {"repeat_in_the_plane_A": [[2.8246, 0.0, 0.0], [0.0, 21.3256, 0.0]], "lower_crystal": {"fills_the_heights_below_A": 7.253, "vectors_A": [[-2.8246, 0.0, 0.0], [0.0, -21.3256, 0.0], [1.4123, 2.4319, 0.2646]], "atoms_A": [["Al", 1.412, 21.326, 10.295]]}, "atoms_between_A": [["Al", 0.0, 15.9, 7.383], ["Al", 1.412, 18.333, 7.66], ["Al", 0.0, 20.764, 7.931], ["Al", 1.412, 1.867, 8.181], ["Al", 0.0, 4.302, 8.451], ["Al", 1.412, 6.737, 8.727], ["Al", 0.0, 9.167, 8.97], ["Al", 1.412, 11.608, 9.248], ["Al", 0.0, 14.041, 9.532], ["Al", 1.412, 16.456, 9.759], ["Al", 0.0, 18.903, 10.039], ["Al", 1.412, 0.009, 10.33], ["Al", 0.0, 2.421, 10.551], ["Al", 1.412, 4.871, 10.833], ["Al", 0.0, 7.308, 11.13], ["Al", 1.412, 9.723, 11.336], ["Al", 0.0, 12.179, 11.632], ["Al", 1.412, 14.615, 11.963], ["Al", 0.0, 17.011, 12.101], ["Al", 1.412, 19.477, 12.412], ["Al", 0.0, 0.571, 12.777], ["Al", 1.412, 2.967, 12.89], ["Al", 0.0, 5.441, 13.204], ["Al", 1.412, 7.866, 13.58], ["Al", 0.0, 10.268, 13.653], ["Al", 1.412, 12.756, 14.016], ["Al", 1.412, 17.568, 14.393], ["Al", 0.0, 15.189, 14.505], ["Al", 0.0, 20.0, 14.815], ["Al", 0.0, 3.505, 15.176], ["Al", 1.412, 1.118, 15.343], ["Al", 1.412, 5.941, 15.605], ["Al", 1.412, 10.765, 15.923], ["Al", 0.0, 8.38, 16.164], ["Al", 0.0, 13.164, 16.424], ["Al", 0.0, 17.808, 16.684], ["Al", 1.412, 20.331, 17.19], ["Al", 1.412, 15.453, 17.445], ["Al", 1.412, 3.718, 17.469], ["Al", 0.0, 6.234, 17.979], ["Al", 0.0, 1.344, 18.17], ["Al", 0.0, 10.839, 18.208], ["Al", 1.412, 18.179, 18.959], ["Al", 1.412, 8.546, 18.982], ["Al", 0.0, 13.506, 19.099], ["Al", 0.0, 4.1, 19.746], ["Al", 1.412, 20.791, 19.866], ["Al", 0.0, 16.079, 20.052], ["Al", 1.412, 11.431, 20.464], ["Al", 0.0, 6.712, 20.662], ["Al", 1.412, 2.022, 20.838], ["Al", 0.0, 18.732, 21.26], ["Al", 1.412, 14.047, 21.463], ["Al", 0.0, 9.322, 21.58], ["Al", 1.412, 4.68, 22.048], ["Al", 0.0, 0.007, 22.254], ["Al", 1.412, 16.649, 22.496], ["Al", 0.0, 11.979, 22.802], ["Al", 1.412, 7.307, 23.026], ["Al", 0.0, 2.607, 23.285], ["Al", 1.412, 19.281, 23.607], ["Al", 0.0, 14.599, 23.841], ["Al", 1.412, 9.909, 24.044], ["Al", 0.0, 5.252, 24.389], ["Al", 1.412, 0.57, 24.637], ["Al", 0.0, 17.215, 24.898], ["Al", 1.412, 12.536, 25.168], ["Al", 0.0, 7.869, 25.416], ["Al", 1.412, 3.189, 25.689], ["Al", 0.0, 19.841, 25.976], ["Al", 1.412, 15.16, 26.23], ["Al", 0.0, 10.481, 26.471], ["Al", 1.412, 5.815, 26.761], ["Al", 0.0, 1.139, 27.02], ["Al", 1.412, 17.781, 27.285], ["Al", 0.0, 13.105, 27.544], ["Al", 1.412, 8.433, 27.8], ["Al", 0.0, 3.755, 28.072], ["Al", 1.412, 20.407, 28.344], ["Al", 0.0, 15.729, 28.606], ["Al", 1.412, 11.049, 28.857], ["Al", 0.0, 6.378, 29.131], ["Al", 1.412, 1.703, 29.394], ["Al", 0.0, 18.349, 29.658], ["Al", 1.412, 13.675, 29.92], ["Al", 0.0, 9.004, 30.179], ["Al", 1.412, 4.323, 30.449], ["Al", 0.0, 20.976, 30.714], ["Al", 1.412, 16.304, 30.981]], "upper_crystal": {"fills_the_heights_above_A": 31.111, "vectors_A": [[2.8246, 0.0, 0.0], [0.0, 21.3256, 0.0], [-1.4123, -4.6767, 0.2646]], "atoms_A": [["Al", 2.825, 3.776, 28.069]]}}, "run_times": ["r²SCAN relaxation between two leads, in our DFT code (141 atoms): 10 s on one H100.", "r²SCAN transmission in our DFT code (203 atoms): 81 s on one H100.", "PBEsol transmission in our DFT code (203 atoms): 79 s on one H100.", "LAK transmission in our DFT code (203 atoms): 129 s on one H100."]}